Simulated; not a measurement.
{"material": "amorphous SiO₂/largely crystalline HfO₂ with an oxide layer of 75% Pb and 25% Ta", "family": "dipole layers between amorphous silica and largely crystalline hafnia", "design": {"dopant": "Pb", "codopant": "Ta", "share": 25}, "added_cations_1e14_per_cm2": {"Pb": 5.44, "Ta": 1.81}, "method": "Learned potentials made this structure. NEP89 quenched the two films, and PET-MAD relaxed them, and then, with every mass set to 25 u, melted the middle of the stack at 5000 K, held it at 3200 K for 4.5 ps, cooled it to 1400 K in 9 ps and then to 100 K, and relaxed it. r²SCAN at 500 eV (PAW, Γ point, dipole correction) then relaxed it for up to 12 steps, towards 0.12 eV/Å. Atoms tagged 0 stayed where the potentials put them, and those tagged 2 moved as one body. The undoped stacks' and crystalline oxides' values were calculated beforehand in the DFT code, with the same PAW files. A threshold shift is the vacuum step of a blank, which is the same stack with a layer of HfO₂, less this stack's.", "check_against_measurements": "This method missed its check: for six elements, differences between mean shifts were 0.32 V off, where 0.25 was allowed and predicting no change gives 0.44. That supports a large change's direction, and not its size. The other quantities are unchecked. No measured shift was compared for Pb.", "limits": "There is no silicon channel, gate metal or fixed charge, and the layer was put at the interface by hand. The potentials have no explicit long-range electrostatics. PET-MAD's energies favour large dipoles more than r²SCAN's do, so it probably exaggerates differences between layers. The slab's free faces can set its gap. The melt's height is fixed by an assumed volume for each oxide, which the added thickness mostly repeats.", "note": "This is one small glass. Its step scatters from glass to glass by 0.6 to 1.2 V, depending on the layer, so only the mean of many is a prediction. A state's shares are as the DFT code divides it among the atoms, and another division would give other shares.", "zero_of_the_shifts": "The blank only adds HfO₂ to HfO₂, which should shift nothing, yet its vacuum step lies 0.26 ± 0.05 V from that of the stack with no layer, for an unknown cause. So the zero of these shifts is unsure by about that much, and those from the blank were mostly more negative than the measured ones.", "threshold_shift_of_all_cells_V": {"mean": -0.718, "standard_error": 0.073, "cells": 128, "mean_from_the_stack_with_no_layer": -0.453}, "r2SCAN": {"vacuum_step_hafnia_less_silica_eV": 0.976, "slab_gap_eV": 1.91, "highest_filled_state_shares": {"O": 0.96, "Si": 0.0, "Hf": 0.04, "Ta": 0.0, "Pb": 0.0}, "lowest_empty_state_shares": {"O": 0.34, "Si": 0.03, "Hf": 0.0, "Ta": 0.0, "Pb": 0.63}, "threshold_shift_V": -1.523, "largest_force_left_eV_per_angstrom": 0.095, "dopants": {"Pb": {"effective_coordination_number": 3.46, "oxygen_bond_angstrom": 2.349, "share_of_its_oxygens_on_Si": 0.45, "share_of_its_oxygens_on_Hf": 0.65}, "Ta": {"effective_coordination_number": 5.88, "oxygen_bond_angstrom": 1.983, "share_of_its_oxygens_on_Si": 0.08, "share_of_its_oxygens_on_Hf": 0.92}}, "Si_O_Si_bridges": 43, "oxygens_on_one_Si": 10, "O_O_bonds": 0}, "structure_from_the_learned_potentials": {"cell_angstrom": [10.5, 10.5, 30.0], "elements": "O O Si Si O O O O O Si O O O Si Si Si O O Si O Si O O Si O Si O Si O O O O O O O Si Si O Si O Si Si Si O O O Si Si O Si O O O O Si O O Si O O O O O O Si O O O O O Si O Hf O O O O Hf Hf Hf O O O O O Hf O Hf O Hf O O O O Hf Hf O O Hf O O O Hf Hf Hf O O O O Hf O O Hf O O Hf Hf O O O O O O O O Hf O Hf O O O O Hf O O O Hf Hf O Hf O O Hf O O Ta O Pb O Pb O Pb O O Ta O O Pb O Pb O O Pb", "tags": "0101110001010011111010110011101101100000001000010100000110111011010100112212122211112121211122221212111212221122211211221221111211121221222112121111111111111111111", "positions_angstrom": [[4.548, 9.423, 6.432], [9.828, 3.242, 9.618], [1.286, 8.733, 9.041], [0.085, 1.782, 9.991], [3.692, 1.79, 15.987], [3.749, 2.261, 11.069], [8.358, 1.677, 8.602], [8.595, 7.397, 7.895], [8.01, 4.345, 7.707], [5.149, 5.862, 10.199], [7.079, 8.586, 5.942], [9.685, 0.574, 10.571], [4.397, 6.359, 8.819], [4.321, 5.8, 7.322], [4.182, 7.069, 12.896], [3.303, 10.083, 13.646], [9.038, 5.979, 10.074], [3.629, 9.675, 17.373], [2.208, 9.72, 16.602], [0.946, 1.65, 8.584], [9.684, 6.495, 8.687], [2.76, 8.645, 8.353], [5.959, 1.566, 9.836], [4.853, 1.844, 14.902], [8.089, 6.135, 5.716], [7.242, 4.876, 6.363], [6.598, 6.564, 10.445], [4.664, 2.584, 9.795], [3.449, 8.573, 12.959], [6.336, 0.711, 5.46], [4.162, 6.428, 11.364], [5.107, 4.187, 9.967], [6.229, 2.314, 7.499], [5.622, 7.33, 13.488], [4.661, 3.286, 14.08], [0.662, 1.818, 6.973], [0.393, 9.435, 6.366], [3.767, 2.085, 8.434], [6.037, 2.273, 5.902], [2.039, 2.406, 6.397], [8.977, 3.139, 8.171], [6.831, 1.205, 8.5], [9.957, 9.554, 11.218], [0.237, 0.528, 6.067], [6.647, 10.227, 7.879], [4.456, 2.57, 5.761], [3.451, 2.866, 7.016], [8.126, 6.95, 11.04], [1.895, 8.942, 5.924], [2.459, 2.105, 12.033], [9.952, 2.892, 6.888], [6.951, 3.549, 5.39], [3.434, 4.455, 7.299], [9.718, 8.455, 5.773], [8.378, 7.651, 6.308], [4.68, 0.452, 13.977], [1.139, 2.265, 11.103], [3.227, 8.516, 6.779], [9.913, 9.595, 12.821], [1.298, 8.336, 16.658], [2.478, 0.629, 12.684], [3.613, 6.975, 6.452], [6.364, 1.898, 15.503], [3.438, 5.811, 13.71], [6.135, 9.835, 6.382], [10.43, 5.284, 7.935], [0.512, 7.299, 9.218], [8.758, 8.492, 10.718], [0.296, 9.447, 7.979], [5.799, 5.492, 6.756], [3.279, 4.201, 14.107], [0.989, 9.328, 10.528], [1.409, 0.127, 23.08], [5.244, 8.881, 22.601], [4.045, 0.091, 20.56], [0.04, 0.131, 24.553], [9.356, 7.25, 16.892], [9.246, 1.877, 24.18], [1.408, 7.127, 23.079], [9.246, 8.875, 24.183], [4.443, 8.367, 19.457], [6.95, 8.91, 19.127], [2.299, 3.676, 20.988], [1.842, 6.377, 18.501], [5.289, 7.13, 24.559], [8.337, 9.033, 20.613], [8.1, 0.127, 24.608], [2.721, 5.392, 20.04], [2.521, 1.877, 22.796], [8.65, 5.439, 20.533], [2.112, 7.079, 21.025], [0.553, 3.284, 16.831], [0.041, 7.13, 24.554], [8.1, 3.628, 24.607], [3.993, 8.876, 24.184], [6.657, 7.127, 23.085], [1.327, 8.973, 19.229], [10.493, 5.383, 22.596], [0.256, 0.249, 19.115], [7.769, 1.877, 22.797], [7.017, 7.208, 20.99], [9.097, 1.461, 18.474], [2.355, 2.59, 17.26], [1.408, 3.627, 23.079], [2.807, 8.933, 20.576], [8.1, 7.126, 24.61], [5.289, 0.129, 24.558], [7.769, 5.378, 22.796], [7.262, 5.571, 19.134], [2.796, 1.781, 20.456], [7.771, 8.876, 22.797], [5.289, 3.629, 24.559], [3.993, 5.376, 24.185], [9.212, 3.457, 20.296], [6.743, 3.438, 20.917], [3.994, 1.876, 24.186], [4.976, 10.381, 18.682], [6.368, 10.255, 17.081], [10.494, 8.881, 22.596], [5.243, 5.382, 22.602], [2.667, 4.249, 15.593], [0.04, 3.628, 24.552], [2.848, 3.628, 24.607], [8.008, 3.299, 17.177], [3.088, 4.194, 18.295], [7.929, 1.786, 20.454], [1.206, 2.107, 19.147], [6.658, 0.126, 23.086], [6.94, 0.088, 21.051], [6.318, 7.292, 17.386], [9.519, 7.328, 20.35], [2.848, 0.127, 24.608], [7.843, 8.717, 17.094], [10.493, 1.882, 22.594], [2.522, 8.877, 22.793], [3.814, 1.67, 18.697], [9.245, 5.377, 24.181], [6.657, 3.628, 23.085], [5.242, 1.882, 22.601], [9.747, 3.472, 18.212], [8.648, 0.188, 16.084], [2.848, 7.127, 24.606], [0.086, 7.384, 18.492], [2.521, 5.377, 22.795], [2.428, 9.845, 14.973], [6.009, 7.129, 19.266], [7.987, 8.334, 15.014], [5.736, 3.78, 18.808], [9.963, 5.377, 18.906], [10.4, 7.757, 14.884], [4.632, 5.822, 19.718], [1.365, 4.793, 9.477], [9.414, 0.244, 20.675], [9.35, 9.224, 18.526], [7.534, 1.405, 17.004], [8.319, 6.607, 12.568], [1.367, 0.482, 17.203], [7.869, 10.176, 13.824], [6.588, 1.478, 18.821], [7.19, 6.211, 14.433], [1.572, 0.213, 20.927], [2.348, 3.396, 13.015], [3.288, 6.087, 16.843]]}, "structure_after_r2SCAN": {"cell_angstrom": [10.5, 10.5, 30.0], "elements": "O O Si Si O O O O O Si O O O Si Si Si O O Si O Si O O Si O Si O Si O O O O O O O Si Si O Si O Si Si Si O O O Si Si O Si O O O O Si O O Si O O O O O O Si O O O O O Si O Hf O O O O Hf Hf Hf O O O O O Hf O Hf O Hf O O O O Hf Hf O O Hf O O O Hf Hf Hf O O O O Hf O O Hf O O Hf Hf O O O O O O O O Hf O Hf O O O O Hf O O O Hf Hf O Hf O O Hf O O Ta O Pb O Pb O Pb O O Ta O O Pb O Pb O O Pb", "tags": "0101110001010011111010110011101101100000001000010100000110111011010100112212122211112121211122221212111212221122211211221221111211121221222112121111111111111111111", "positions_angstrom": [[4.548, 9.423, 6.432], [9.812, 3.202, 9.637], [1.286, 8.733, 9.041], [0.074, 1.727, 9.988], [3.84, 1.616, 15.82], [3.73, 2.281, 11.03], [8.358, 1.677, 8.602], [8.595, 7.397, 7.895], [8.01, 4.345, 7.707], [5.199, 5.813, 10.154], [7.079, 8.586, 5.942], [9.666, 0.505, 10.511], [4.397, 6.359, 8.819], [4.321, 5.8, 7.322], [4.253, 6.92, 12.867], [3.401, 9.94, 13.519], [9.101, 5.921, 10.056], [3.742, 9.485, 17.212], [2.318, 9.532, 16.456], [0.946, 1.65, 8.584], [9.703, 6.483, 8.662], [2.76, 8.645, 8.353], [5.956, 1.538, 9.829], [4.981, 1.68, 14.72], [8.089, 6.135, 5.716], [7.242, 4.876, 6.363], [6.654, 6.512, 10.366], [4.673, 2.568, 9.782], [3.534, 8.425, 12.849], [6.336, 0.711, 5.46], [4.219, 6.307, 11.329], [5.165, 4.15, 9.888], [6.229, 2.314, 7.499], [5.691, 7.16, 13.453], [4.753, 3.113, 13.877], [0.662, 1.818, 6.973], [0.393, 9.435, 6.366], [3.767, 2.085, 8.434], [6.037, 2.273, 5.902], [2.039, 2.406, 6.397], [8.977, 3.139, 8.171], [6.831, 1.205, 8.5], [9.971, 9.507, 11.205], [0.237, 0.528, 6.067], [6.647, 10.227, 7.879], [4.456, 2.57, 5.761], [3.451, 2.866, 7.016], [8.161, 6.876, 11.035], [1.895, 8.942, 5.924], [2.474, 1.992, 12.01], [9.952, 2.892, 6.888], [6.951, 3.549, 5.39], [3.434, 4.455, 7.299], [9.718, 8.455, 5.773], [8.378, 7.651, 6.308], [4.793, 0.296, 13.782], [1.126, 2.178, 11.107], [3.227, 8.516, 6.779], [9.966, 9.551, 12.788], [1.42, 8.142, 16.47], [2.56, 0.481, 12.549], [3.613, 6.975, 6.452], [6.507, 1.735, 15.262], [3.496, 5.642, 13.627], [6.135, 9.835, 6.382], [10.463, 5.244, 7.976], [0.512, 7.299, 9.218], [8.792, 8.418, 10.706], [0.296, 9.447, 7.979], [5.799, 5.492, 6.756], [3.387, 4.033, 14.035], [1.014, 9.32, 10.519], [1.32, -0.049, 22.838], [5.154, 8.705, 22.359], [4.057, -0.067, 20.362], [-0.049, -0.045, 24.311], [9.455, 7.045, 16.696], [9.157, 1.701, 23.938], [1.319, 6.951, 22.837], [9.157, 8.699, 23.941], [4.549, 8.218, 19.299], [7.067, 8.715, 18.912], [2.259, 3.499, 20.786], [1.923, 6.178, 18.308], [5.2, 6.954, 24.317], [8.383, 8.852, 20.459], [8.011, -0.049, 24.366], [2.776, 5.205, 19.88], [2.432, 1.701, 22.554], [8.722, 5.25, 20.339], [2.106, 6.906, 20.794], [0.665, 3.107, 16.598], [-0.048, 6.954, 24.311], [8.011, 3.452, 24.365], [3.904, 8.7, 23.942], [6.568, 6.951, 22.843], [1.418, 8.785, 19.014], [10.404, 5.207, 22.354], [0.318, 0.049, 18.904], [7.68, 1.701, 22.554], [7.026, 7.042, 20.781], [9.182, 1.26, 18.239], [2.467, 2.428, 17.071], [1.319, 3.451, 22.837], [2.871, 8.754, 20.386], [8.011, 6.95, 24.368], [5.2, -0.047, 24.315], [7.68, 5.202, 22.554], [7.334, 5.39, 18.942], [2.81, 1.622, 20.255], [7.682, 8.7, 22.555], [5.2, 3.453, 24.317], [3.904, 5.201, 23.943], [9.222, 3.262, 20.097], [6.698, 3.233, 20.67], [3.904, 1.7, 23.944], [5.069, 10.228, 18.535], [6.485, 10.096, 16.894], [10.405, 8.706, 22.354], [5.154, 5.206, 22.36], [2.876, 4.068, 15.546], [-0.049, 3.452, 24.309], [2.759, 3.452, 24.365], [8.168, 3.133, 16.956], [3.155, 3.987, 18.19], [7.94, 1.616, 20.267], [1.227, 1.952, 18.931], [6.569, -0.05, 22.843], [6.915, -0.094, 20.797], [6.416, 7.112, 17.159], [9.552, 7.152, 20.131], [2.759, -0.049, 24.366], [7.932, 8.56, 16.922], [10.404, 1.706, 22.352], [2.433, 8.702, 22.551], [3.89, 1.504, 18.52], [9.156, 5.201, 23.939], [6.568, 3.452, 22.843], [5.153, 1.706, 22.359], [9.9, 3.261, 18.033], [8.749, 0.011, 15.87], [2.758, 6.951, 24.364], [0.171, 7.189, 18.316], [2.432, 5.202, 22.552], [2.533, 9.726, 14.836], [6.086, 6.95, 19.051], [8.043, 8.156, 14.867], [5.781, 3.62, 18.547], [10.072, 5.17, 18.747], [10.482, 7.57, 14.742], [4.674, 5.671, 19.46], [1.176, 4.81, 9.78], [9.421, 0.062, 20.452], [9.463, 9.034, 18.3], [7.661, 1.254, 16.816], [8.358, 6.457, 12.529], [1.472, 0.295, 17.041], [7.865, 10.043, 13.745], [6.666, 1.341, 18.588], [7.249, 6.051, 14.466], [1.585, 0.036, 20.697], [2.343, 3.242, 13.032], [3.428, 5.989, 16.741]]}, "run_times": ["melt and quench of 2 cells with the learned potential PET-MAD, 64 runs (163 atoms): 2,686 to 6,185 s each on 4 vCPUs (AMD EPYC).", "r²SCAN relaxation, 128 runs (163 atoms): 104 to 767 s each on 16 vCPUs (AMD EPYC, Intel Xeon).", "HSE06 single point, 4 runs (163 atoms): 394 to 766 s each on 16 vCPUs (AMD EPYC, Intel Xeon)."]}